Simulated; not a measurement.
{"material": "amorphous SiO₂/largely crystalline HfO₂ with an oxide layer of 50% Ce and 50% Ge", "family": "dipole layers between amorphous silica and largely crystalline hafnia", "design": {"dopant": "Ge", "codopant": "Ce", "share": 50}, "added_cations_1e14_per_cm2": {"Ce": 3.63, "Ge": 3.63}, "method": "Learned potentials made this structure. NEP89 quenched the two films, and PET-MAD relaxed them, and then, with every mass set to 25 u, melted the middle of the stack at 5000 K, held it at 3200 K for 4.5 ps, cooled it to 1400 K in 9 ps and then to 100 K, and relaxed it. r²SCAN at 500 eV (PAW, Γ point, dipole correction) then relaxed it for up to 12 steps, towards 0.12 eV/Å. Atoms tagged 0 stayed where the potentials put them, and those tagged 2 moved as one body. The undoped stacks' and crystalline oxides' values were calculated beforehand in the DFT code, with the same PAW files. A threshold shift is the vacuum step of a blank, which is the same stack with a layer of HfO₂, less this stack's.", "check_against_measurements": "This method missed its check: for six elements, differences between mean shifts were 0.32 V off, where 0.25 was allowed and predicting no change gives 0.44. That supports a large change's direction, and not its size. The other quantities are unchecked. No measured shift was compared for Ce. No measured shift was compared for Ge.", "limits": "There is no silicon channel, gate metal or fixed charge, and the layer was put at the interface by hand. The potentials have no explicit long-range electrostatics. PET-MAD's energies favour large dipoles more than r²SCAN's do, so it probably exaggerates differences between layers. The slab's free faces can set its gap. The melt's height is fixed by an assumed volume for each oxide, which the added thickness mostly repeats.", "note": "This is one small glass. Its step scatters from glass to glass by 0.6 to 1.2 V, depending on the layer, so only the mean of many is a prediction. A state's shares are as the DFT code divides it among the atoms, and another division would give other shares.", "zero_of_the_shifts": "The blank only adds HfO₂ to HfO₂, which should shift nothing, yet its vacuum step lies 0.26 ± 0.05 V from that of the stack with no layer, for an unknown cause. So the zero of these shifts is unsure by about that much, and those from the blank were mostly more negative than the measured ones.", "threshold_shift_of_all_cells_V": {"mean": -0.392, "standard_error": 0.061, "cells": 122, "mean_from_the_stack_with_no_layer": -0.126}, "r2SCAN": {"vacuum_step_hafnia_less_silica_eV": -1.568, "slab_gap_eV": 1.371, "highest_filled_state_shares": {"O": 0.95, "Si": 0.02, "Hf": 0.01, "Ce": 0.01, "Ge": 0.0}, "lowest_empty_state_shares": {"O": 0.03, "Si": 0.0, "Hf": 0.0, "Ce": 0.96, "Ge": 0.0}, "threshold_shift_V": 1.021, "largest_force_left_eV_per_angstrom": 0.119, "dopants": {"Ce": {"effective_coordination_number": 5.09, "oxygen_bond_angstrom": 2.251, "share_of_its_oxygens_on_Si": 0.29, "share_of_its_oxygens_on_Hf": 0.67}, "Ge": {"effective_coordination_number": 3.96, "oxygen_bond_angstrom": 1.751, "share_of_its_oxygens_on_Si": 0.27, "share_of_its_oxygens_on_Hf": 0.53}}, "Si_O_Si_bridges": 40, "oxygens_on_one_Si": 16, "O_O_bonds": 0}, "structure_from_the_learned_potentials": {"cell_angstrom": [10.5, 10.5, 29.0], "elements": "O O Si Si O O O O O Si O O O Si Si Si O O Si O Si O O Si O Si O Si O O O O O O O Si Si O Si O Si Si Si O O O Si Si O Si O O O O Si O O Si O O O O O O Si O O O O O Si O Hf O O O O Hf Hf Hf O O O O O Hf O Hf O Hf O O O O Hf Hf O O Hf O O O Hf Hf Hf O O O O Hf O O Hf O O Hf Hf O O O O O O O O Hf O Hf O O O O Hf O O O Hf Hf O Hf O O Hf O O O O O Ce O O Ge Ge O O O O O O Ge Ge Ce O O O O Ce Ce", "tags": "010111000101001111101011001110110110000000100001010000011011101101010011221212221111212121112222121211121222112221121122122111121112122122211212111111111111111111111111", "positions_angstrom": [[4.548, 9.423, 6.096], [9.81, 3.438, 9.191], [1.286, 8.733, 8.705], [0.321, 2.216, 9.642], [6.167, 0.022, 12.119], [3.985, 1.302, 10.756], [8.358, 1.677, 8.266], [8.595, 7.397, 7.56], [8.01, 4.345, 7.372], [4.068, 5.509, 9.848], [7.079, 8.586, 5.607], [10.133, 0.997, 10.467], [4.397, 6.359, 8.483], [4.321, 5.8, 6.987], [4.45, 7.659, 12.142], [4.556, 0.271, 11.892], [8.776, 6.424, 10.052], [10.347, 2.898, 15.751], [9.324, 5.947, 11.519], [0.946, 1.65, 8.248], [9.37, 7.537, 9.029], [2.76, 8.645, 8.018], [6.024, 1.578, 9.5], [0.848, 2.426, 14.506], [8.089, 6.135, 5.38], [7.242, 4.876, 6.027], [6.629, 2.652, 17.952], [4.544, 2.292, 9.55], [5.963, 7.817, 12.741], [6.336, 0.711, 5.124], [4.637, 6.562, 10.938], [2.469, 5.346, 9.954], [6.229, 2.314, 7.164], [7.078, 4.601, 15.655], [7.444, 8.768, 18.582], [0.662, 1.818, 6.638], [0.393, 9.435, 6.031], [3.767, 2.085, 8.098], [6.037, 2.273, 5.566], [2.039, 2.406, 6.062], [8.977, 3.139, 7.835], [6.831, 1.205, 8.164], [10.326, 9.908, 10.724], [0.237, 0.528, 5.732], [6.647, 10.227, 7.543], [4.456, 2.57, 5.425], [3.451, 2.866, 6.681], [9.681, 8.554, 13.387], [1.895, 8.942, 5.589], [1.632, 4.484, 11.05], [9.952, 2.892, 6.553], [6.951, 3.549, 5.055], [3.434, 4.455, 6.963], [9.718, 8.455, 5.437], [8.378, 7.651, 5.972], [7.07, 2.428, 13.518], [1.449, 2.962, 10.503], [3.227, 8.516, 6.444], [10.344, 9.6, 12.31], [2.518, 4.376, 12.371], [4.241, 1.155, 13.311], [3.613, 6.975, 6.116], [2.105, 3.427, 14.922], [4.636, 3.919, 9.877], [6.135, 9.835, 6.046], [0.265, 5.261, 11.33], [0.512, 7.299, 8.882], [9.246, 8.98, 9.867], [0.296, 9.447, 7.644], [5.799, 5.492, 6.421], [7.966, 5.818, 16.275], [1.299, 9.525, 10.102], [1.409, 0.133, 22.416], [5.244, 8.887, 21.936], [6.609, 3.612, 20.382], [0.041, 0.137, 23.888], [1.412, 6.925, 20.256], [9.246, 1.883, 23.516], [1.409, 7.133, 22.414], [9.246, 8.882, 23.518], [3.951, 9.243, 11.813], [3.822, 7.398, 19.65], [5.509, 0.243, 17.86], [7.454, 7.307, 15.937], [5.289, 7.136, 23.894], [0.441, 6.964, 16.247], [8.101, 0.133, 23.944], [7.361, 5.412, 19.662], [2.521, 1.883, 22.132], [0.036, 5.377, 19.748], [4.331, 6.06, 15.728], [1.644, 5.921, 15.243], [0.042, 7.136, 23.889], [8.101, 3.634, 23.943], [3.994, 8.882, 23.52], [6.658, 7.133, 22.421], [0.823, 2.231, 18.34], [10.494, 5.389, 21.931], [6.823, 8.995, 16.624], [7.769, 1.884, 22.132], [10.453, 8.268, 14.787], [9.022, 6.73, 20.072], [1.418, 3.633, 16.959], [1.409, 3.633, 22.415], [5.406, 8.825, 19.594], [8.1, 7.132, 23.945], [5.29, 0.135, 23.893], [7.77, 5.384, 22.131], [5.077, 8.19, 17.451], [2.605, 1.128, 18.854], [7.772, 8.883, 22.132], [5.29, 3.635, 23.895], [3.993, 5.383, 23.521], [1.416, 0.921, 14.6], [1.472, 3.956, 20.314], [3.994, 1.882, 23.521], [5.8, 1.878, 19.748], [8.068, 5.622, 17.86], [10.495, 8.888, 21.932], [5.243, 5.388, 21.937], [7.857, 0.28, 16.409], [0.041, 3.635, 23.887], [2.849, 3.634, 23.943], [6.441, 7.12, 20.341], [9.033, 0.337, 19.726], [10.104, 1.926, 19.897], [0.063, 8.429, 18.394], [6.658, 0.132, 22.421], [2.289, 10.098, 17.549], [4.707, 3.948, 14.225], [3.642, 9.926, 19.654], [2.849, 0.133, 23.943], [2.133, 8.553, 19.078], [10.494, 1.888, 21.93], [2.522, 8.884, 22.128], [1.24, 0.38, 20.216], [9.245, 5.383, 23.517], [6.658, 3.634, 22.421], [5.243, 1.889, 21.937], [3.086, 5.211, 14.034], [0.47, 5.306, 17.763], [2.848, 7.133, 23.942], [9.121, 8.803, 19.658], [2.521, 5.384, 22.13], [9.414, 5.703, 15.542], [8.244, 9.224, 13.766], [3.438, 6.957, 13.157], [3.094, 4.612, 17.784], [8.692, 3.779, 14.014], [2.295, 7.405, 17.386], [2.97, 2.096, 17.004], [3.774, 7.564, 16.409], [5.409, 2.386, 13.925], [10.44, 2.815, 13.229], [6.341, 0.05, 20.369], [3.989, 2.485, 19.499], [3.244, 8.768, 15.282], [9.482, 7.195, 12.536], [8.362, 4.891, 12.277], [6.557, 1.276, 16.879], [6.569, 9.324, 13.378], [3.576, 5.253, 19.838], [5.813, 9.636, 14.934], [5.486, 5.185, 18.632], [5.379, 1.898, 15.671], [9.208, 3.819, 19.829], [3.18, 0.331, 15.631], [5.036, 4.174, 16.782]]}, "structure_after_r2SCAN": {"cell_angstrom": [10.5, 10.5, 29.0], "elements": "O O Si Si O O O O O Si O O O Si Si Si O O Si O Si O O Si O Si O Si O O O O O O O Si Si O Si O Si Si Si O O O Si Si O Si O O O O Si O O Si O O O O O O Si O O O O O Si O Hf O O O O Hf Hf Hf O O O O O Hf O Hf O Hf O O O O Hf Hf O O Hf O O O Hf Hf Hf O O O O Hf O O Hf O O Hf Hf O O O O O O O O Hf O Hf O O O O Hf O O O Hf Hf O Hf O O Hf O O O O O Ce O O Ge Ge O O O O O O Ge Ge Ce O O O O Ce Ce", "tags": "010111000101001111101011001110110110000000100001010000011011101101010011221212221111212121112222121211121222112221121122122111121112122122211212111111111111111111111111", "positions_angstrom": [[4.548, 9.423, 6.096], [9.8, 3.436, 9.193], [1.286, 8.733, 8.705], [0.29, 2.196, 9.634], [5.982, 0.017, 12.112], [3.913, 1.304, 10.698], [8.358, 1.677, 8.266], [8.595, 7.397, 7.56], [8.01, 4.345, 7.372], [3.999, 5.494, 9.82], [7.079, 8.586, 5.607], [10.086, 0.984, 10.446], [4.397, 6.359, 8.483], [4.321, 5.8, 6.987], [4.245, 7.663, 12.123], [4.383, 0.266, 11.856], [8.748, 6.412, 10.001], [10.026, 2.869, 15.606], [9.26, 5.942, 11.47], [0.946, 1.65, 8.248], [9.368, 7.534, 9.012], [2.76, 8.645, 8.018], [6.014, 1.586, 9.498], [0.561, 2.448, 14.361], [8.089, 6.135, 5.38], [7.242, 4.876, 6.027], [6.29, 2.705, 17.871], [4.535, 2.3, 9.538], [5.74, 7.796, 12.766], [6.336, 0.711, 5.124], [4.47, 6.559, 10.943], [2.396, 5.294, 9.852], [6.229, 2.314, 7.164], [6.731, 4.653, 15.531], [7.073, 8.769, 18.566], [0.662, 1.818, 6.638], [0.393, 9.435, 6.031], [3.767, 2.085, 8.098], [6.037, 2.273, 5.566], [2.039, 2.406, 6.062], [8.977, 3.139, 7.835], [6.831, 1.205, 8.164], [10.282, 9.897, 10.705], [0.237, 0.528, 5.732], [6.647, 10.227, 7.543], [4.456, 2.57, 5.425], [3.451, 2.866, 6.681], [9.503, 8.563, 13.327], [1.895, 8.942, 5.589], [1.568, 4.476, 10.989], [9.952, 2.892, 6.553], [6.951, 3.549, 5.055], [3.434, 4.455, 6.963], [9.718, 8.455, 5.437], [8.378, 7.651, 5.972], [6.731, 2.498, 13.412], [1.401, 2.931, 10.52], [3.227, 8.516, 6.444], [10.241, 9.59, 12.29], [2.471, 4.387, 12.298], [3.985, 1.157, 13.253], [3.613, 6.975, 6.116], [1.784, 3.458, 14.822], [4.607, 3.922, 9.878], [6.135, 9.835, 6.046], [0.214, 5.27, 11.315], [0.512, 7.299, 8.882], [9.219, 8.97, 9.841], [0.296, 9.447, 7.644], [5.799, 5.492, 6.421], [7.639, 5.83, 16.193], [1.268, 9.519, 10.108], [0.98, 0.123, 22.32], [4.814, 8.877, 21.84], [6.191, 3.605, 20.288], [-0.389, 0.127, 23.792], [1.023, 6.894, 20.158], [8.816, 1.873, 23.42], [0.979, 7.123, 22.318], [8.816, 8.871, 23.422], [3.77, 9.246, 11.777], [3.421, 7.412, 19.586], [5.181, 0.302, 17.804], [7.187, 7.356, 15.916], [4.86, 7.126, 23.799], [0.121, 6.957, 16.184], [7.671, 0.123, 23.848], [6.951, 5.402, 19.586], [2.091, 1.873, 22.036], [-0.381, 5.363, 19.65], [4.013, 6.087, 15.697], [1.317, 5.922, 15.172], [-0.388, 7.126, 23.793], [7.671, 3.624, 23.847], [3.564, 8.872, 23.424], [6.228, 7.123, 22.325], [0.444, 2.245, 18.24], [10.064, 5.379, 21.835], [6.504, 9.024, 16.612], [7.339, 1.873, 22.036], [10.205, 8.293, 14.766], [8.619, 6.716, 19.98], [1.053, 3.628, 16.85], [0.979, 3.623, 22.319], [5.026, 8.83, 19.542], [7.671, 7.122, 23.849], [4.86, 0.125, 23.797], [7.34, 5.374, 22.036], [4.728, 8.238, 17.397], [2.208, 1.132, 18.736], [7.342, 8.872, 22.036], [4.86, 3.625, 23.799], [3.563, 5.372, 23.425], [1.121, 0.942, 14.446], [1.091, 3.961, 20.212], [3.564, 1.872, 23.426], [5.406, 1.868, 19.643], [7.672, 5.573, 17.776], [10.065, 8.877, 21.836], [4.813, 5.378, 21.841], [7.571, 0.3, 16.413], [-0.389, 3.624, 23.791], [2.419, 3.624, 23.847], [6.028, 7.105, 20.254], [8.619, 0.347, 19.657], [9.708, 1.91, 19.794], [-0.316, 8.465, 18.376], [6.229, 0.122, 22.325], [1.935, 10.089, 17.456], [4.392, 3.96, 14.268], [3.257, 9.946, 19.566], [2.419, 0.123, 23.847], [1.737, 8.592, 19.023], [10.064, 1.878, 21.834], [2.093, 8.873, 22.032], [0.839, 0.363, 20.106], [8.816, 5.373, 23.421], [6.228, 3.624, 22.325], [4.813, 1.878, 21.841], [2.809, 5.262, 13.99], [0.124, 5.294, 17.683], [2.418, 7.123, 23.846], [8.744, 8.804, 19.649], [2.091, 5.373, 22.034], [9.092, 5.692, 15.48], [8.055, 9.234, 13.641], [3.184, 6.993, 13.11], [2.737, 4.591, 17.679], [8.406, 3.781, 13.922], [1.949, 7.41, 17.34], [2.583, 2.084, 16.887], [3.432, 7.586, 16.373], [5.097, 2.417, 13.881], [10.176, 2.872, 13.088], [5.94, 0.047, 20.29], [3.608, 2.478, 19.36], [2.954, 8.769, 15.207], [9.376, 7.18, 12.503], [8.246, 4.904, 12.185], [6.256, 1.308, 16.82], [6.364, 9.309, 13.354], [3.121, 5.293, 19.73], [5.58, 9.651, 14.888], [5.075, 5.205, 18.571], [5.081, 1.906, 15.612], [8.82, 3.798, 19.748], [2.837, 0.33, 15.521], [4.727, 4.192, 16.717]]}, "run_times": ["melt and quench of 2 cells with the learned potential PET-MAD, 64 runs (168 atoms): 2,917 to 5,629 s each on 4 vCPUs (AMD EPYC, Intel Xeon).", "r²SCAN relaxation, 128 runs (168 atoms): 474 to 12,619 s each on 16 vCPUs (AMD EPYC, Intel Xeon).", "HSE06 single point, 4 runs (168 atoms): 518 to 1,249 s each on 16 vCPUs (AMD EPYC, Intel Xeon)."]}